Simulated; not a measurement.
{"title": "First ligand exchange, on β-Si₃N₄(0001) with 6.0 NH₂ and 6.0 NH per nm²: In(acac)₃ binds at N–H and loses acac as Hacac", "sort": "first ligand exchange", "process": "Steps of this sort occur in a precursor's half-cycle of atomic layer deposition. These molecules and this surface are one of many combinations that were calculated for comparison, and need not be a working process.", "equation": "N–H* + In(acac)₃ → N–In(acac)₂* + Hacac", "notation": "A star marks what is bound to the surface. acac is acetylacetonato.", "surface": "β-Si₃N₄(0001) with 6.0 NH₂ and 6.0 NH per nm²", "molecules": ["In(acac)₃, tris(acetylacetonato)indium", "Hacac, acetylacetone (enol)"], "series": [{"series": "on several surfaces: In(acac)₃ binds at X–H and loses acac as Hacac", "what_changes": "the surface", "here": "β-Si₃N₄(0001) with 6.0 NH₂ and 6.0 NH per nm²"}, {"series": "on β-Si₃N₄(0001) with 6.0 NH₂ and 6.0 NH per nm²: M(acac)₃ binds at N–H and loses acac as Hacac", "what_changes": "the central atom M", "here": "In"}, {"series": "on β-Si₃N₄(0001) with 6.0 NH₂ and 6.0 NH per nm²: InL₃ binds at N–H and loses L as HL", "what_changes": "the ligand L", "here": "acac"}], "method": {"slab": "The slab was cut from the bulk crystal, with five atomic planes. Its lowest layers are held at the bulk's places, and their cut bonds are capped with H. Its top was annealed with the learned potential PET-MAD-S 1.6, and r²SCAN+rVV10 then chose among several forms. The cell has r²SCAN+rVV10's own lattice constants. The crystal's own narrow channels run straight through the slab, to its held back. For this record DFT relaxed all but the 60 held atoms of the slab's 159 (Si₄₅N₆₉H₄₅), in a periodic cell of 13.16 by 13.16 Å at 120° (1.50 nm²) that is 27.5 Å high. Any DFT that went into making the slab beforehand, as for its lattice constants, was done in our DFT code, another plane-wave PAW code.", "dft": "Plane-wave PAW DFT in VASP 6.6.1, with a cutoff of 500 eV, the Γ point alone, Gaussian smearing of 0.01 eV and a dipole correction. Each gas is one molecule in a box, at the same cutoff. The PAW datasets are VASP's C_GW_new, H_GW, In_d, N_GW_new, O_GW_new and Si, whose projectors are applied in real space on slabs. Structures were converged on r²SCAN+rVV10's own forces, to 0.03 eV/Å unless a doubt says otherwise, by our optimiser, in which a learned potential only chooses the next point. Each energy is then a single point from a fresh start, with its total moment held at a whole number. Where a closed shell on a slab had orbitals that polarise easily, or a narrow gap, a start with opposed moments was tried too, and a triplet if that won, if the gap was narrow or, in r²SCAN+rVV10, if one atom had filled and empty levels close together. A molecule with a small gap was tried at other total moments. Other methods began from r²SCAN+rVV10's moments, and on a slab kept an open shell's total. The lowest state is given, and that search can miss a lower one. The values in HSE06-D3(BJ), rev-vdW-DF2 and RPBE are such single points on r²SCAN+rVV10's structures, and not those methods' own minima or saddles. RPBE has no dispersion term, so can put a state that dispersion binds, as it does a large adsorbed molecule, far too high. Short launches in RPBE start each run, seed its spins, and print the charges of r²SCAN+rVV10's orbitals, which they then hold still. Their energies and forces, of which VASP can warn, aren't used.", "search": "Paths were searched with the potential PET-MAD (PET-MAD-S 1.6, learned from r²SCAN without spin), with D3(BJ) added. From 18 choices of reacting atoms it relaxed 224 poses with the bonds half made, tried to climb from 32 of them to saddles, and drove the bonds from 20 other starts, and found 35 paths, repeats included. The choices were of these sorts: at an NH₂ bonded to one Si, with that group's own hydrogen; at an NH bonded to two Si, with that group's own hydrogen; at an NH₂ bonded to one Si, with the proton of a neighbour, an NH bonded to two Si; at an NH bonded to two Si, with the proton of a neighbour, an NH₂ bonded to one Si; at an NH bonded to two Si, with that group's own hydrogen, from a start that also touches an NH₂ bonded to one Si; at an NH₂ bonded to one Si, with that group's own hydrogen, from a start that also touches an NH bonded to two Si; at an NH₂ bonded to one Si, with that group's own hydrogen, from a start that also touches an NH₂ bonded to one Si. A second learned potential made 192 further searches for saddles and relaxed 200 poses of the adsorbed gas. 8 of the lowest paths were then tried in DFT. The record gives one that runs downhill from the gas if there is one, and otherwise the lowest, preferring those without side reactions. A lower path, or another reaction altogether, may exist. Any barrier between the gas and the path's start wasn't searched for in DFT.", "clusters": "A value “on a cluster” is the slab's in HSE06-D3(BJ), plus the named method's less HSE06-D3(BJ)'s on C15H26InNO6Si, which is cut from each structure around the reacting atoms, with H on its 3 cut bonds. A gas is its own cluster. Those runs are PySCF's, all-electron and scalar-relativistic (X2C), with density fitting and no counterpoise correction. The functionals are in x2c-TZVPPall with added diffuse functions, and the VV10 and rVV10 terms are evaluated on densities that were converged without them. Whatever the cluster leaves out, such as most of a molecule's binding by dispersion, stays the hybrid's. As a test of the cut, the change from r²SCAN+rVV10 to HSE06-D3(BJ) in the reaction energy differs by 0.12 eV between cluster and slab, or 24% of that value. In six other cases, ωB97M-V's values on a cluster lay a mean 0.07 eV (6%) from its values on the whole slab in our DFT code, mostly binding more, and 0.19 eV (25%) for one adsorption."}, "known_errors": ["This sort of step missed our check against measurements. Against 4 measured apparent activation energies, of silanes with silica's OH and of water with Al–CH₃, with zero-point terms added, r²SCAN+rVV10 was off by 0.27 eV on average (31% of their mean size), and too low in 2. On the same structures the error was 0.26 eV (30%) in HSE06-D3(BJ), 0.28 eV (33%) in rev-vdW-DF2, 0.48 eV (56%) in RPBE. Of 5 differences over 0.3 eV between those cases, r²SCAN+rVV10 had the right sign in 3, and was off by 0.45 eV (55%) on average. One reference was measured in supercritical CO₂, and one is our slope through two measured rates. No barrier of a metal precursor, or on a nitride, was checked. As a rough test of energies, one molecule's ligand exchanges in r²SCAN+rVV10 released this share of a whole cycle's measured heat, which includes the film's condensation: 72% for Al₂O₃. These checks, and any counts of repeated searches, are from calculations in our DFT code, another code. On our DFT code's structures for 81 cases, VASP's barriers and energies differed from that code's by a mean 0.016 eV in r²SCAN+rVV10 (1.4% of their mean size), by 0.009 eV or less in HSE06-D3(BJ) and RPBE (under 1%), and by 0.031 eV in rev-vdW-DF2 (3%). In the 38 quickest of 64 cases that were repeated whole, r²SCAN+rVV10's values differed by a median 0.013 eV (1%). But three of those searches ended with another path or site, and had values up to fourfold, or 1.5 eV, apart.", "In 97 random steps of this kind, searched with one potential, a second search with twice the tries found a path more than 0.1 eV lower, or one with no barrier, in 16, where barriers averaged 0.9 eV. Three slower ones hadn't ended, and neither search can find a mechanism that wasn't among its routes.", "In our DFT code, a finer k-mesh moved barriers and reaction energies by under 0.01 eV on average (under 1%), and by 0.17 eV at most.", "Energies are electronic ones, extrapolated to no smearing, with no zero-point, thermal or entropy terms and no spin–orbit coupling. They hold for this slab and coverage, and the slab's size wasn't varied for this case."], "doubts": ["Some of these results are doubtful; see the notes after them."], "reacting_bonds": {"site_and_mechanism": "at an NH₂ bonded to one Si, with that group's own hydrogen", "bonds_to_form": ["H137–O163", "In160–N134"], "bonds_to_break": ["N134–H137"], "bonds_free_to_break_or_stay": ["In160–O163", "In160–O167"]}, "outcome": "No saddle was found. The path rose to a shallow minimum 0.86 eV above its start. So as far as it was followed, the step needs only the rise to the products apart. The rest of the way to the gas wasn't calculated.", "values": [{"quantity": "rise with no saddle", "definition": "The energy of the products apart less that of the adsorbed complex. r²SCAN+rVV10 found no saddle on the way. The other methods didn't test for one.", "eV": {"r²SCAN+rVV10": 1.85, "HSE06-D3(BJ)": 1.62, "rev-vdW-DF2": 1.57, "RPBE": 0.38, "ωB97M-V on a cluster": 1.81}, "agreement": "The slab's 3 methods with dispersion span 0.28 eV, or 15% of r²SCAN+rVV10's value."}, {"quantity": "largest rise", "definition": "Each method's own largest rise from one state to a later one, between the reactants and the products, among the states that it calculated. In r²SCAN+rVV10 it's from the adsorbed complex to the products apart.", "eV": {"r²SCAN+rVV10": 1.85, "HSE06-D3(BJ)": 1.62, "rev-vdW-DF2": 1.57, "RPBE": 2.23, "ωB97M-V on a cluster": 1.81}, "agreement": "The slab's 3 methods with dispersion span 0.28 eV, or 15% of r²SCAN+rVV10's value."}, {"quantity": "adsorption energy", "definition": "The energy of the adsorbed complex less that of the reactants apart. It's negative where the gas binds, before it reacts. Only places near the reacting sites were searched.", "eV": {"r²SCAN+rVV10": -1.37, "HSE06-D3(BJ)": -1.38, "rev-vdW-DF2": -1.15, "RPBE": 1.06, "ωB97M-V on a cluster": -1.46}, "agreement": "The slab's 3 methods with dispersion agree on the sign, and span 0.23 eV, or 17% of r²SCAN+rVV10's value. RPBE, without dispersion, has the opposite sign to r²SCAN+rVV10."}, {"quantity": "reaction energy", "definition": "The energy of the products apart less that of the reactants apart. It's negative where the step releases energy. The surface after was relaxed from this path's end, and may not be in its lowest form.", "eV": {"r²SCAN+rVV10": 0.48, "HSE06-D3(BJ)": 0.25, "rev-vdW-DF2": 0.43, "RPBE": 1.44, "ωB97M-V on a cluster": 0.35}, "agreement": "The slab's 3 methods with dispersion agree on the sign, and span 0.23 eV, or 48% of r²SCAN+rVV10's value. RPBE, without dispersion, has the same sign as r²SCAN+rVV10."}, {"quantity": "reaction energy to the lowest product found", "definition": "The same equation's energy, to the lowest product of a separate search over sites and conformers, which a learned potential proposed and DFT relaxed. No path to that product was calculated. This case's series take this value. Its route or site, before it relaxed: at an NH₂ bonded to one Si, with that group's own hydrogen, from a start that also touches an NH bonded to two Si. In it N99 is bonded to H132, Si72 and Si85; N151 is bonded to H157, Si91 and In160; In160 is bonded to N151, O191, O167, O163 and O195.", "eV": {"r²SCAN+rVV10": 0.19, "HSE06-D3(BJ)": -0.08, "rev-vdW-DF2": 0.13, "RPBE": 1.11}, "agreement": "The slab's 3 methods with dispersion disagree on the sign, and span 0.27 eV, or 142% of r²SCAN+rVV10's value. RPBE, without dispersion, has the same sign as r²SCAN+rVV10."}, {"quantity": "reaction energy before anything leaves", "definition": "The energy of the path's end less that of the reactants apart.", "eV": {"r²SCAN+rVV10": -0.27, "HSE06-D3(BJ)": -0.32, "rev-vdW-DF2": -0.09, "RPBE": 2.23, "ωB97M-V on a cluster": -0.35}, "agreement": "The slab's 3 methods with dispersion agree on the sign, and span 0.23 eV, or 85% of r²SCAN+rVV10's value. RPBE, without dispersion, has the opposite sign to r²SCAN+rVV10."}, {"quantity": "desorption energy of what leaves", "definition": "The energy of the products apart less that of the path's end. It includes the surface's relaxation afterwards, and no barrier to it was searched for.", "eV": {"r²SCAN+rVV10": 0.75, "HSE06-D3(BJ)": 0.57, "rev-vdW-DF2": 0.52, "RPBE": -0.79, "ωB97M-V on a cluster": 0.7}, "agreement": "The slab's 3 methods with dispersion agree on the sign, and span 0.23 eV, or 31% of r²SCAN+rVV10's value. RPBE, without dispersion, has the opposite sign to r²SCAN+rVV10."}], "notes": ["HSE06-D3(BJ)'s exact exchange is on VASP's coarser grid (PRECFOCK = Fast). "], "states": {"about": "All of these are r²SCAN+rVV10's, unless a key names another method. An atom's number is its place in the cell, and a bonded neighbour is any atom within about 1.3 times the sum of the covalent radii, which at a saddle can be a mere contact. Energies count from the surface before the step, with any arriving gas far away. Stiff vibrations are the harmonic ones above 1300 cm⁻¹, of the atoms around the reacting bonds alone. A slab's gap and edges are those of the whole thin slab at its k-points, surface states and underside included, so they aren't the material's own. Where a molecule has no bound empty level, its LUMO is a state of its box. The dipole is the whole cell's, and is positive where its positive end is on top. Bader's charges are from VASP's smooth valence density, in basins that critic2 found, and in tests lay up to 0.23 e from those of our DFT code (about 6% of Si's, and 10% of H's). Bader's charges are left out where their basins were doubtful, and on a slab with covalent bonds between like atoms, where their signs can mislead. Hirshfeld's are on another scale, and are usually several times smaller. ", "in_order": [{"state": "the surface before the step", "is": "a minimum", "lengths_Å": {"N134–H137": 1.01}, "stiff_vibrations_per_cm": [1526, 3502, 3602], "bonded_neighbours_Å": {"N134": "H140 1.01, H137 1.01, Si86 1.73", "H137": "N134 1.01"}, "bader_charges_e": {"N134": -1.65, "H137": 0.41}, "hirshfeld_charges_e": {"N134": -0.29, "H137": 0.1}, "gap_eV": {"r²SCAN+rVV10": 3.7, "HSE06-D3(BJ)": 4.14}, "band_edges_from_the_vacuum_eV": {"r²SCAN+rVV10": {"highest_filled": -4.24, "lowest_empty": -0.54}, "HSE06-D3(BJ)": {"highest_filled": -4.87, "lowest_empty": -0.73}}, "dipole_e_Å": 0.75}, {"state": "the arriving gas", "is": "a molecule of InC₁₅H₂₁O₆", "lengths_Å": {"In160–O163": 2.15, "In160–O167": 2.15}, "stiff_vibrations_per_cm": [1427, 1570], "bonded_neighbours_Å": {"In160": "O195 2.14, O191 2.14, O181 2.14, O177 2.15, O167 2.15, O163 2.15", "O163": "C162 1.27, In160 2.15", "O167": "C165 1.27, In160 2.15"}, "hirshfeld_charges_e": {"In160": 0.65, "O163": -0.23, "O167": -0.23}, "homo_lumo_gap_eV": {"r²SCAN+rVV10": 3.77, "HSE06-D3(BJ)": 4.59}}, {"state": "the adsorbed complex", "is": "a minimum off the path, the lowest that was found with the gas whole, which may lie at another site", "energy_eV": -1.37, "lengths_Å": {"In160–O163": 2.22, "In160–O167": 2.24, "In160–N134": 2.21, "In160–H137": 2.55}, "stiff_vibrations_per_cm": [1429, 1569, 1574, 3335, 3455], "bonded_neighbours_Å": {"N134": "H137 1.02, H140 1.03, Si86 1.78, In160 2.21", "H137": "N134 1.02", "In160": "O195 2.14, O163 2.22, O167 2.24, O191 2.24, O177 2.27, O181 2.32, N134 2.21", "O163": "C162 1.27, In160 2.22", "O167": "C165 1.27, In160 2.24"}, "bader_charges_e": {"N134": -1.62, "H137": 0.46, "In160": 2.04, "O163": -1.23, "O167": -1.22, "sum over the atoms from the gas": -0.19}, "hirshfeld_charges_e": {"N134": -0.23, "H137": 0.1, "In160": 0.64, "O163": -0.21, "O167": -0.23}, "gap_eV": {"r²SCAN+rVV10": 2.7, "HSE06-D3(BJ)": 3.67}, "dipole_e_Å": 0.62}, {"state": "the path's start", "is": "a minimum", "energy_eV": -1.12, "lengths_Å": {"H137–O163": 1.84, "In160–N134": 2.21, "N134–H137": 1.03, "In160–O163": 3.27, "In160–O167": 2.13}}, {"state": "the path's end", "is": "a minimum", "energy_eV": -0.27, "lengths_Å": {"H137–O163": 1.0, "In160–N134": 2.07, "N134–H137": 2.37, "In160–O163": 3.54, "In160–O167": 2.33}, "stiff_vibrations_per_cm": [1367, 1422, 1542, 3190, 3320], "bonded_neighbours_Å": {"N134": "H140 1.03, Si86 1.72, In160 2.07", "H137": "O163 1.00", "In160": "N134 2.07, O177 2.17, O181 2.18, O195 2.20, O191 2.20, O167 2.33", "O163": "H137 1.00, C162 1.31", "O167": "C165 1.27, In160 2.33"}, "hirshfeld_charges_e": {"N134": -0.37, "H137": 0.12, "In160": 0.63, "O163": -0.1, "O167": -0.2}, "gap_eV": {"r²SCAN+rVV10": 1.56, "HSE06-D3(BJ)": 2.51}, "dipole_e_Å": 1.24}, {"state": "the surface after the step", "is": "a minimum", "lengths_Å": {"In160–N134": 2.03}, "stiff_vibrations_per_cm": [3263], "bonded_neighbours_Å": {"N134": "H140 1.03, Si86 1.72, In160 2.03", "In160": "N134 2.03, O181 2.13, O191 2.15, O177 2.18, O195 2.19"}, "hirshfeld_charges_e": {"N134": -0.37, "In160": 0.66}, "gap_eV": {"r²SCAN+rVV10": 1.9, "HSE06-D3(BJ)": 2.85}, "band_edges_from_the_vacuum_eV": {"r²SCAN+rVV10": {"highest_filled": -3.82, "lowest_empty": -1.93}, "HSE06-D3(BJ)": {"highest_filled": -4.41, "lowest_empty": -1.56}}, "dipole_e_Å": 1.1}, {"state": "the leaving gas", "is": "a molecule of C₅H₈O₂", "lengths_Å": {"H137–O163": 1.03}, "stiff_vibrations_per_cm": [1333, 1551, 1630, 2586], "bonded_neighbours_Å": {"H137": "O163 1.03", "O163": "H137 1.03, C162 1.32", "O167": "C165 1.25"}, "hirshfeld_charges_e": {"H137": 0.11, "O163": -0.17, "O167": -0.23}, "homo_lumo_gap_eV": {"r²SCAN+rVV10": 4.07, "HSE06-D3(BJ)": 4.95}}]}, "structures": {"about": "Positions in Å of the reacting groups and the atoms that hold them, with the vacuum along +z. The slab is periodic in its plane, so two bonded atoms may be printed a cell apart. The minima and saddles are r²SCAN+rVV10's.", "the path's start": "Si86 1.50 9.83 13.00; N134 1.83 8.82 14.43; H137 2.84 8.68 14.61; H140 1.52 7.88 14.14; In160 1.38 8.94 16.59; C161 5.88 6.72 16.73; C162 4.95 7.88 16.43; O163 4.21 7.79 15.43; C164 5.01 8.98 17.34; C165 4.15 10.07 17.39; C166 4.44 11.20 18.34; O167 3.09 10.22 16.68; H168 6.42 6.44 15.82; H169 5.28 5.85 17.01; H170 6.59 6.93 17.54; H171 5.81 8.97 18.06; H172 5.38 11.07 18.88; H173 4.48 12.14 17.77; H174 3.61 11.29 19.04; C175 -2.15 11.58 16.65; C176 -1.02 10.76 17.20; O177 -0.06 10.54 16.39; C178 -1.06 10.34 18.54; C179 -0.04 9.66 19.22; C180 -0.21 9.37 20.69; O181 1.05 9.25 18.72; H182 -2.45 11.17 15.68; H183 -3.00 11.62 17.33; H184 -1.80 12.60 16.46; H185 -1.94 10.61 19.11; H186 -1.14 9.78 21.09; H187 -0.19 8.29 20.84; H188 0.64 9.79 21.23; C189 -2.08 6.17 17.20; C190 -0.65 6.62 17.18; O191 -0.43 7.70 16.55; C192 0.33 5.81 17.78; C193 1.71 6.04 17.72; C194 2.65 4.99 18.23; O195 2.27 7.07 17.23; H196 -2.72 7.01 17.48; H197 -2.37 5.86 16.18; H198 -2.25 5.33 17.87; H199 -0.01 4.90 18.25; H200 2.14 4.19 18.77; H201 3.40 5.45 18.88; H202 3.18 4.55 17.38", "the path's end": "Si86 1.51 9.79 13.07; N134 1.95 8.84 14.44; H137 3.90 8.40 15.71; H140 1.78 7.87 14.16; In160 1.29 8.91 16.40; C161 6.18 6.45 16.84; C162 5.24 7.59 16.78; O163 4.51 7.61 15.70; C164 5.16 8.55 17.78; C165 4.23 9.61 17.74; C166 4.16 10.60 18.86; O167 3.43 9.76 16.77; H168 6.78 6.43 15.93; H169 5.61 5.51 16.84; H170 6.82 6.49 17.72; H171 5.82 8.45 18.63; H172 4.94 10.45 19.61; H173 4.22 11.61 18.45; H174 3.18 10.50 19.33; C175 -2.20 11.57 16.71; C176 -1.02 10.80 17.20; O177 -0.11 10.57 16.34; C178 -0.96 10.39 18.55; C179 0.12 9.72 19.14; C180 0.10 9.47 20.62; O181 1.16 9.31 18.54; H182 -2.60 11.07 15.82; H183 -2.99 11.68 17.46; H184 -1.88 12.56 16.38; H185 -1.79 10.66 19.19; H186 -0.81 9.83 21.10; H187 0.21 8.40 20.80; H188 0.97 9.96 21.08; C189 -2.12 6.11 17.33; C190 -0.70 6.60 17.26; O191 -0.53 7.70 16.65; C192 0.32 5.80 17.81; C193 1.69 6.04 17.66; C194 2.67 5.01 18.15; O195 2.21 7.04 17.09; H196 -2.79 6.95 17.51; H197 -2.38 5.68 16.35; H198 -2.27 5.34 18.09; H199 0.02 4.89 18.31; H200 2.20 4.23 18.76; H201 3.46 5.50 18.73; H202 3.15 4.53 17.29"}, "notes_on_the_results": {"doubts": ["The path starts where In160–O163 parted already. No path up to there was converged, so a higher saddle may come first."]}, "run_times": ["search for the step's paths with the learned potential PET-MAD and D3(BJ) (202 atoms): 13,882 s on 16 vCPUs (AMD EPYC).", "first guesses at the step's saddles with the learned potential PET-MAD and D3(BJ) (202 atoms): 1,144 s on 16 vCPUs (AMD EPYC).", "searches for saddles and their ends with a learned potential, and not DFT, 3 runs (202 atoms): 37 to 468 s each on one shared H100.", "relaxations with a learned potential, and not DFT, 2 runs (187 to 202 atoms): 64 to 88 s each on one shared H100.", "checks of the proposed structures with the learned potential PET-MAD and D3(BJ), 2 runs (202 atoms): 122 to 1,188 s each on 8 vCPUs (Intel Xeon).", "search for the lowest product with the learned potential PET-MAD and D3(BJ) (202 atoms): 822 s on 16 vCPUs (Intel Xeon).", "single points of a molecule or a capped cluster in HSE06-D3(BJ), ωB97M-V, r²SCAN+rVV10, in a triple-zeta basis, in PySCF, 2 runs (7 to 15 atoms): 25 to 74 s each on 8 vCPUs (AMD EPYC).", "single points of a molecule or a capped cluster in HSE06-D3(BJ), ωB97M-V, r²SCAN+rVV10, in a triple-zeta basis, in PySCF, 3 runs (43 to 50 atoms): 491 to 812 s each on 32 vCPUs (AMD EPYC).", "single points of a molecule or a capped cluster in HSE06-D3(BJ), ωB97M-V, r²SCAN+rVV10, in a triple-zeta basis, in PySCF (35 atoms): 532 s on 16 vCPUs (Intel Xeon)."]}